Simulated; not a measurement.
{"fragment": "dmap", "formula": "C5H12NO", "abbreviations": {"dmap": "1-dimethylamino-2-propoxide, C5H12NO"}, "face": "Ni₂Al₃(10-11)", "about": "Part of a network of reactions for the thermal atomic layer deposition of Ni2Al3 on itself. The slab was cut from the crystal at rev-vdW-DF2's lattice (a = 4.023, c = 4.895 Å), and is 8.5 Å thick, with its lowest 56% of atoms held and Al outermost. In rev-vdW-DF2 it had the lowest surface energy of 27 endings of 9 low-index faces that aren't polar, each in its smallest cell, at chemical potentials midway between those of the film's equilibria with its two neighbouring solids. In rev-vdW-DF2's tests of this slab with Cl, CO and an adatom, a finer k-mesh than the energies' moved an energy of adsorption by up to 0.01 eV (0.9%), a wider cell (where the site was the same) by 0.01 eV (0.9%), and more held layers by 0.04 eV (2.9%), where the percentages are of those energies' mean size.", "method": "Plane-wave PAW DFT. rev-vdW-DF2 made the structures and vibrations, from starts that learned potentials proposed, and r²SCAN+rVV10, optB88-vdW and RPBE are single points on those structures. optB88-vdW is close kin to rev-vdW-DF2, so their agreement shows little, and RPBE has no dispersion, so it binds large fragments too weakly. A star marks what is adsorbed. Each fragment is alone in its cell on a clean face, where a film that grows is crowded and rough. Energies are electronic, with no zero-point energy unless they say so. The slab is Al60Ni30, with its lowest 50 atoms held, in a cell of 1.21 nm² by 27.5 Å, with a dipole correction. Its k-mesh is 2×2 shifted for structures and 3×3 for energies, which are extrapolated from a Gaussian smearing of 0.2 eV. Each energy had a search for lower electronic states. rev-vdW-DF2's also tested for a magnet, and the other methods have spin only where it found one. Free molecules and solids were relaxed in rev-vdW-DF2 too, in cells and meshes of their own, and each method has one cutoff for them and the slab. Atoms count as bonded within 1.22 times the sum of their covalent radii plus 0.1 Å, and hollows of different stacking aren't told apart. Wavenumbers are with the slab held still, so by the reduced mass the stretch of a bond to one of its atoms is too low, by up to about half where that atom is much the lighter.", "search": "The learned potential PET-MAD relaxed 112 starts, which were made by docking it at random sites. It then tried 96 changes to the lowest. Another learned potential relaxed 144 more starts. DFT relaxed 5 of the proposed structures.", "known_errors": ["Against 9 binding energies of H, O and small molecules on Ru, Rh and Ir, derived from measurements, the mean absolute error was 0.33 eV (29% of the mean size) in rev-vdW-DF2, 0.49 (43%) in r²SCAN+rVV10, 0.33 (29%) in optB88-vdW and 0.29 (25%) in RPBE. In rev-vdW-DF2, all of them were too strong. RPBE's error is mostly that of NH₃ and two alkanes, which it binds too weakly or not at all. In rev-vdW-DF2, 7 differences between them of over 0.2 eV (0.61 on average) were 25% off, and 100% had the right sign. So rev-vdW-DF2 missed our pass mark (0.2 eV and 25%, with differences under 50% off and 85% right in sign). Trends between faces are barely tested. No measured case had a halogen, a precursor or a large ligand, or was on Mo or a compound.", "A random 75 early fragments were searched again, about three times as hard and from another seed. In rev-vdW-DF2 that found a state over 0.1 eV lower (3% of a mean formation energy) in 6 of them, by at most 0.8 eV. The larger ones among them had had about 50 to 65 starts on PET-MAD, where later ones have 112."], "first_starts_that_became_something_else_on_PET-MAD": {"CH3N(CH3)CH2C(CH3)O* + H*": 3}, "formation_energy_eV": {"reaction": "5 CH4(g) + H2O(g) + NH3(g) → dmap* + 6.5 H2(g)", "rev-vdW-DF2": 1.88, "r²SCAN+rVV10": 2.32, "optB88-vdW": 1.68, "RPBE": 4.23, "range": "2.55 eV, 101% of their mean size (0.64 eV without RPBE)", "signs": "agree"}, "in_rev-vdW-DF2": {"bonded": "O to 2 Al; N to 1 Al", "bonds_to_the_slab_Å": {"O7–Al(s)": [1.94, 1.94], "N11–Al(s)": [2.28]}, "own_bonds_Å": {"C1–C5": 1.53, "C5–O7": 1.43, "C5–C8": 1.52, "C8–N11": 1.5, "N11–C12": 1.49, "N11–C16": 1.49}, "bader_charge_e": -1.06, "bader_charges_e": {"C1": 0.03, "C5": 0.5, "O7": -1.43, "C8": 0.27, "N11": -1.07, "C12": 0.27, "C16": 0.28}, "work_function_eV": {"clean": 3.87, "with_it": 2.83}, "largest_move_of_a_slab_atom_Å": 0.36, "wavenumbers_cm-1": "32 79 88 147 163 190 215 234 238 261 292 318 346 401 453 479 517 551 811 856 900 923 975 996 1053 1066 1075 1110 1155 1162 1207 1272 1290 1328 1353 1367 1384 1405 1418 1423 1425 1435 1437 1443 1449 2884 2895 2900 2902 2929 2941 2967 3000 3008 3014 3021 3031", "poses_and_their_eV_above_it_on_the_structures_mesh": [["O to 2 Al; N to 1 Al", 0.0], ["O to 1 Al; N to 1 Al", 0.3], ["O to 2 Al; N to 1 Al", 0.33]], "structure_Å": "C1 0.00 0.00 3.81; H2 -1.01 0.38 3.58; H3 0.71 0.84 3.72; H4 0.01 -0.38 4.84; C5 0.36 -1.10 2.81; H6 -0.35 -1.94 2.94; O7 0.19 -0.59 1.48; C8 1.79 -1.57 3.04; H9 1.97 -1.63 4.13; H10 2.48 -0.80 2.64; N11 2.19 -2.89 2.45; C12 3.61 -3.10 2.85; H13 4.23 -2.28 2.45; H14 3.97 -4.05 2.44; H15 3.70 -3.11 3.95; C16 1.40 -3.97 3.09; H17 1.47 -3.88 4.19; H18 0.35 -3.91 2.78; H19 1.79 -4.94 2.77; Al(s) -1.14 -1.00 0.14; Al(s) 1.48 -0.15 0.10; Al(s) 2.09 -3.12 0.19"}, "run_times": ["a search for a fragment's poses with the learned potential PET-MAD (109 atoms): 1,042 s on 16 vCPUs (AMD EPYC).", "relaxations with a learned potential, and not DFT (109 atoms): 36 s on one shared H100.", "rev-vdW-DF2 relaxation of a slab, 6 runs (90 to 109 atoms): 31 to 440 s each on 16 vCPUs (AMD EPYC, Intel Xeon).", "rev-vdW-DF2 single point on a slab, with a search for lower electronic states, 3 runs (90 to 109 atoms): 22 to 601 s each on 16 vCPUs (AMD EPYC, Intel Xeon).", "r²SCAN+rVV10 single point on a slab, with a search for lower electronic states, 2 runs (90 to 109 atoms): 158 to 209 s each on 16 vCPUs (AMD EPYC, Intel Xeon).", "optB88-vdW single point on a slab, with a search for lower electronic states, 2 runs (90 to 109 atoms): 81 to 123 s each on 16 vCPUs (AMD EPYC, Intel Xeon).", "RPBE single point on a slab, with a search for lower electronic states, 2 runs (90 to 109 atoms): 45 to 205 s each on 16 vCPUs (AMD EPYC, Intel Xeon).", "rev-vdW-DF2 force constants of an adsorbate by finite differences in the DFT code, 4 runs (109 atoms): 431 to 822 s each on 16 vCPUs (AMD EPYC, Intel Xeon)."]}